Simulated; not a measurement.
{"formula": "Y2Ag3SnTe6", "space_group": "C2/m", "property": "electric field gradients and quadrupole couplings", "method": {"name": "r²SCAN+rVV10", "program": "dft", "known_error": "In our tests on 74 crystals, 83 quadrupole couplings of various elements lay typically 10% from the measured ones, and within 25% four times in five, though small ones can be far off."}, "notes": ["The gradients are for atoms at rest. Vzz is the tensor's principal value of largest size. A site's number counts its element's sites in the structure's order.", "Spin–orbit coupling is left out, which can move the gradients at and beside Sn and Te. In our tests it moved some heavy elements' by next to nothing, and Bi's in Bi₂Se₃ by over half."], "caution": "Some of these results are doubtful; see the notes after them.", "structure": {"cell": {"a": 19.376, "b": 4.287, "c": 8.409, "beta": 100.97}, "sites": [["Ag", "2a", 0, 0, 0], ["Ag", "4i", 0.3098, 0, 0.6824], ["Y", "4i", 0.3275, 0, 0.1802], ["Sn", "2c", 0, 0, 0.5], ["Te", "4i", 0.1614, 0, 0.5553], ["Te", "4i", 0.1653, 0, 0.0787], ["Te", "4i", 0.4929, 0, 0.2351]], "relaxed_in": "r²SCAN+rVV10", "starting_structure": "a calculated one from the Alexandria database"}, "values": {"sites": {"Ag1": {"Vzz_1e21_V_per_m2": 1.14, "asymmetry": 0.28, "Vzz_axis": "along a (towards a neighbouring Te)"}, "Ag2": {"Vzz_1e21_V_per_m2": 3.29, "asymmetry": 0.16, "Vzz_axis": "along a"}, "Y": {"Vzz_1e21_V_per_m2": -0.82, "asymmetry": 0.87}, "Sn": {"Vzz_1e21_V_per_m2": 4.92, "asymmetry": 0.23}, "Te1": {"Vzz_1e21_V_per_m2": 21.4, "asymmetry": 0.03}, "Te2": {"Vzz_1e21_V_per_m2": -4.99, "asymmetry": 0.15}, "Te3": {"Vzz_1e21_V_per_m2": -31.6, "asymmetry": 0.19}}}, "ground_state": {"method": "r²SCAN+rVV10", "program": "dft", "energy_above_hull_meV_per_atom": 65, "magnetic_order": "none"}, "notes_on_the_results": {"notes": ["By Löwdin's projections, Ag1's d orbitals hold 9.88 electrons, and dxy + dx²−y² − (dxz + dyz)/2 − dz² is −0.05, with z along the axis of Vzz; Ag2's d orbitals hold 9.91 electrons, and dxy + dx²−y² − (dxz + dyz)/2 − dz² is +0.01, with z along the axis of Vzz. These counts move charge from anions to cations, so they compare only between sites with like neighbours, and to about 0.03 electron. A positive imbalance makes Vzz more positive, but uneven p orbitals, which aren't counted, often outweigh it.", "At Y, Sn, Te1, Te2 and Te3, a coarser mesh of k-points may change the gradient by up to a quarter, or by 0.04 × 10²¹ V/m² where it is small.", "Where the asymmetry is near 1, Vzz's sign and axis say little."]}, "run_times": {"this_property": ["r²SCAN+rVV10 single point with electric field gradients, 2 runs (12 atoms): 19 s (600 k-points) and 36 s (288 k-points) on 16 vCPUs.", "r²SCAN+rVV10 single point (12 atoms, 288 k-points): 35 s on 16 vCPUs (Intel Xeon).", "Together these used 24 vCPU-minutes."]}}